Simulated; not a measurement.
{"reaction": "SiEt(OMe)3 → SiEt(OMe)2 + OMe", "what": "Loss of OMe from ethyltrimethoxysilane as a radical, in the gas", "ligands": {"Et": "ethyl", "OMe": "methoxo"}, "about": "Each species is calculated as one uncharged molecule in vacuum, in its lowest form found, whatever its form in a real solid, liquid or vapour. Molecules are chosen to fill series, and some have never been made.", "series": ["Loss of OMe from MEt(OMe)3 as a radical, in the gas", "Loss of X from SiEtX3 as a radical, in the gas", "Loss of OMe from Si(OMe)3Z as a radical, in the gas"], "method": {"program": "The DFT code, in Gaussian basis sets, with all electrons and scalar relativity (X2C).", "structures": "Shapes, conformers and spins were searched with the learned potential OrbMol-v2. The lowest few of each spin were then relaxed in PBE0-D3(BJ), which also gave the harmonic vibrations. That used x2c-TZVPPall on C and H, and the energies' basis on other atoms.", "energies": "Single points on those structures, each with a search for lower electronic states, in x2c-TZVPPall (quadruple zeta from K on) with added diffuse functions, and with no counterpoise correction. Open shells are unrestricted, and so is a singlet where that lowers it. Each species has the spin that is lowest in ωB97M-V, which is the main method. ωB97M(2) is a double hybrid.", "CCSD(T)": "On restricted Hartree–Fock orbitals, in x2c-TZVPPall, plus MP2's change on going to x2c-QZVPPall with added diffuse functions. Hf to Hg instead have cc-pwCVTZ-PP and cc-pwCVQZ-PP, with core potentials. The valence is correlated, with any shells just under it, and the rest is frozen. It isn't extrapolated to a complete basis.", "thermal_terms": "An ideal gas at 1 bar, of rigid rotors with PBE0-D3(BJ)'s unscaled harmonic vibrations. The entropy of modes under about 100 cm⁻¹ is damped by Grimme's formula. Only one conformer counts, so entropies and free energies of floppy molecules are rough. All the methods share these terms, and the spin–orbit shift.", "charges_and_bond_orders": "Intrinsic charges and spin populations come from the DFT code's own form of intrinsic atomic orbitals, and bond orders are Wiberg–Mayer indices in similar orbitals.", "spin_orbit_coupling": "Only degenerate radicals' first-order lowering is counted, from their PBE0 orbitals, or for a free atom from the DFT code's built-in PBE atom."}, "check_against_measurements": "This reaction counts as unchecked, as the check had too few cases like it. On 36 measured main-group bond enthalpies (nearly all to H, halogens or alkyls, and none of them to Ga or In), ωB97M-V is off by a mean of 10 kJ/mol (3.1%), and passes the marks that were set beforehand.", "check_of_the_search": "Of 139 random reactions that were searched again, with 2.5 times the effort and other random starts, 0 of 263 species and 2 of 32 saddles came out over 4 kJ/mol lower. The largest fall in a barrier was 41 kJ/mol (13%). The reaction enthalpies moved by a mean of 0.1 kJ/mol (0.04%). That leaves out 1 whose repeat hadn't ended.", "products_less_reactants": {"enthalpy_at_298_K_kJ_per_mol": {"ωB97M-V": 510.6, "PBE0-D3(BJ)": 477.6, "r²SCAN-D4": 472.8, "ωB97M(2)": 511.4, "CCSD(T)": 515.7}, "agreement": "The 5 values agree on its sign. They span 43 kJ/mol, or 8% of ωB97M-V's.", "its_parts_kJ_per_mol": {"ωB97M-V electronic energy": 528.0, "spin–orbit shift": -0.8, "PBE0-D3(BJ) zero-point energy": -19.4, "heating to 298 K": 2.8}, "PBE0-D3(BJ)_entropy_at_298_K_J_per_mol_K": 179, "ωB97M-V_Gibbs_energy_at_1_bar_kJ_per_mol": {"298 K": 457, "500 K": 419, "700 K": 381}, "D3(BJ)_dispersion's_part_of_PBE0's_value_kJ_per_mol": 9.8}, "the_broken_bond_in_PBE0-D3(BJ)": {"ligand": "OMe", "distances_Å": {"Si–O": 1.642}, "bond_order": 0.75, "relaxed_force_constant_N_per_m": 454, "ligand's_intrinsic_charge_e": -0.47, "ligand's_Bader_charge_e": -0.83, "electronic_energy_to_part_the_unrelaxed_fragments_kJ_per_mol": 502, "their_relaxation_afterwards_kJ_per_mol": {"the rest": -2, "the ligand": -5}}, "ceilings_on_the_rate": {"method": "A rough ceiling, as no path was searched: the equilibrium constant, times the rate at which the two products would rejoin if every collision of hard spheres 5 Å across did so, and at most kT/h. A barrier to rejoining, a change of spin or the need to line up makes the real rate lower, perhaps by powers of ten. It's the forward rate alone, in the high-pressure limit, so a small molecule at a reactor's pressure can be far slower, and a surface far faster. The rates aren't checked against measurements, and an error of 10 kJ/mol changes one 8-fold at 300 °C. The methods share their entropies, whose error can be tenfold too, and isn't in the spread.", "200 °C": {"log10_of_the_rate_per_s": {"ωB97M-V": -37.0, "PBE0-D3(BJ)": -33.3, "r²SCAN-D4": -32.8, "ωB97M(2)": -37.0, "CCSD(T)": -37.5}, "spread_across_methods_in_powers_of_ten": 4.7, "in_ωB97M-V": {"set_by": "the products' parting", "ΔH_kJ_per_mol": 510, "log10_of_the_prefactor_of_exp(−ΔH/RT)_per_s": 19.4}}, "300 °C": {"log10_of_the_rate_per_s": {"ωB97M-V": -27.1, "PBE0-D3(BJ)": -24.1, "r²SCAN-D4": -23.7, "ωB97M(2)": -27.2, "CCSD(T)": -27.6}, "spread_across_methods_in_powers_of_ten": 3.9, "in_ωB97M-V": {"set_by": "the products' parting", "ΔH_kJ_per_mol": 509, "log10_of_the_prefactor_of_exp(−ΔH/RT)_per_s": 19.3}}, "400 °C": {"log10_of_the_rate_per_s": {"ωB97M-V": -20.2, "PBE0-D3(BJ)": -17.6, "r²SCAN-D4": -17.2, "ωB97M(2)": -20.2, "CCSD(T)": -20.6}, "spread_across_methods_in_powers_of_ten": 3.3, "in_ωB97M-V": {"set_by": "the products' parting", "ΔH_kJ_per_mol": 509, "log10_of_the_prefactor_of_exp(−ΔH/RT)_per_s": 19.3}}}, "species": [{"species": "SiEt(OMe)3", "name": "ethyltrimethoxysilane", "formula": "C5H14O3Si", "spin": "singlet", "starts_relaxed": {"by the learned potential": 32, "by DFT, until clearly higher": 3}, "in_PBE0-D3(BJ)": {"bonds_to_the_centre": [{"ligand": "Et", "count": 1, "distances_Å": {"Si–C": 1.854}, "bond_order": 0.82, "relaxed_force_constant_N_per_m": 301, "ligand's_intrinsic_charge_e": -0.31}, {"ligand": "OMe", "count": 3, "distances_Å": {"Si–O": 1.633}, "bond_order": 0.77, "relaxed_force_constant_N_per_m": 475, "ligand's_intrinsic_charge_e": -0.46}], "angles_degrees": {"C–Si–O": [107, 112, 113], "O–Si–O": [105, 108, 112]}, "centre's_charge_e": {"intrinsic": 1.69, "Bader": 3.17}, "dipole_moment_D": 1.09, "highest_filled_level_eV": -7.84, "orbital_gap_eV": 7.66, "zero_point_energy_kJ_per_mol": 510.4, "entropy_at_298_K_J_per_mol_K": 491, "strongest_harmonic_infrared_bands_[cm⁻¹,km/mol]": [[785, 127], [830, 128], [1147, 560], [1216, 275], [3018, 128]], "atoms_Å": "Si 0.000 0.000 0.000; C 0.396 2.690 -0.814; C 0.552 1.732 0.366; H 0.965 2.346 -1.680; H 0.745 3.694 -0.566; H -0.648 2.764 -1.122; H -0.011 2.100 1.230; H 1.598 1.689 0.690; C 2.133 -1.172 -1.152; O 0.812 -0.694 -1.235; H 2.249 -1.882 -0.329; H 2.375 -1.675 -2.088; H 2.846 -0.352 -1.010; C -2.311 -1.021 -0.903; O -1.571 0.082 -0.429; H -3.340 -0.697 -1.062; H -1.905 -1.389 -1.848; H -2.311 -1.843 -0.180; C -0.318 -0.767 2.559; O 0.232 -0.996 1.284; H -0.144 -1.652 3.173; H 0.153 0.090 3.050; H -1.397 -0.588 2.508"}}, {"species": "SiEt(OMe)2", "name": "ethyldimethoxosilicon", "formula": "C4H11O2Si", "spin": "doublet", "⟨S²⟩_in_ωB97M-V": 0.751, "starts_relaxed": {"by the learned potential": 32, "by DFT, until clearly higher": 3}, "in_PBE0-D3(BJ)": {"bonds_to_the_centre": [{"ligand": "Et", "count": 1, "distances_Å": {"Si–C": 1.879}, "bond_order": 0.88, "relaxed_force_constant_N_per_m": 255, "ligand's_intrinsic_charge_e": -0.26}, {"ligand": "OMe", "count": 1, "distances_Å": {"Si–O": 1.653}, "bond_order": 0.81, "relaxed_force_constant_N_per_m": 422, "ligand's_intrinsic_charge_e": -0.46}, {"ligand": "OMe", "count": 1, "distances_Å": {"Si–O": 1.64}, "bond_order": 0.85, "relaxed_force_constant_N_per_m": 456, "ligand's_intrinsic_charge_e": -0.44}], "angles_degrees": {"C–Si–O": [106, 112], "O–Si–O": [106]}, "centre's_charge_e": {"intrinsic": 1.16, "Bader": 2.29}, "centre's_intrinsic_spin_population": 0.75, "dipole_moment_D": 0.97, "highest_filled_level_eV": -5.27, "orbital_gap_eV": 3.64, "zero_point_energy_kJ_per_mol": 395.6, "entropy_at_298_K_J_per_mol_K": 436, "strongest_harmonic_infrared_bands_[cm⁻¹,km/mol]": [[766, 80], [806, 95], [1141, 305], [1151, 144], [1210, 162]], "atoms_Å": "Si 0.000 0.000 0.000; C -1.520 2.227 -0.913; C -0.415 1.832 0.066; H -1.241 1.996 -1.943; H -1.732 3.298 -0.858; H -2.444 1.690 -0.698; H -0.698 2.068 1.095; H 0.504 2.393 -0.131; C 1.550 -0.051 -2.223; O 0.405 -0.482 -1.528; H 2.466 -0.259 -1.660; H 1.597 -0.590 -3.170; H 1.509 1.022 -2.438; C -1.596 -2.183 0.200; O -1.381 -0.800 0.375; H -1.432 -2.480 -0.839; H -0.934 -2.771 0.843; H -2.629 -2.401 0.472"}}, {"species": "OMe", "name": "methoxyl radical", "formula": "CH3O", "smiles": "C[O]", "spin": "doublet", "⟨S²⟩_in_ωB97M-V": 0.754}], "run_times": ["search over shapes, conformers and spins, with the learned potential OrbMol-v2, 3 runs (5 to 23 atoms): 16 to 95 s each on 4 vCPUs (AMD EPYC).", "PBE0-D3(BJ) relaxations and vibrations, in the DFT code, 2 runs (18 to 23 atoms): 147 to 198 s each on 8 vCPUs (AMD EPYC).", "single points in four functionals, with PBE0's charges and bond orders, in the DFT code, 2 runs (18 to 23 atoms): 62 to 163 s each on 8 vCPUs (AMD EPYC).", "PBE0-D3(BJ) relaxations and vibrations, in the DFT code (5 atoms): 26 s on 4 vCPUs (AMD EPYC).", "single points in four functionals, with PBE0's charges and bond orders, in the DFT code (5 atoms): 17 s on 4 vCPUs (AMD EPYC).", "CCSD(T) in a triple-zeta basis, and MP2 in a quadruple-zeta one, in the DFT code (23 atoms): 414 s on 32 vCPUs (AMD EPYC).", "CCSD(T) in a triple-zeta basis, and MP2 in a quadruple-zeta one, in the DFT code (18 atoms): 1,426 s on 16 vCPUs (AMD EPYC).", "CCSD(T) in a triple-zeta basis, and MP2 in a quadruple-zeta one, in the DFT code (5 atoms): 16 s on 4 vCPUs (AMD EPYC).", "PBE0-D3(BJ) single points of the two unrelaxed fragments, in the DFT code (18 atoms): 11 s on 8 vCPUs (AMD EPYC)."]}